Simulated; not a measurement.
{"formula": "Bi2FeTiO6", "space_group": "P1", "property": "lattice thermal conductivity", "of": {"temperature_K": 300}, "method": {"name": "the phonons' Boltzmann equation with three-phonon, four-phonon and isotope scattering but none by spins, and wave-like tunnelling between branches, on forces from r²SCAN+U", "program": "The DFT code, phono3py 4.13 and FourPhonon 1.3, with our own scripts for the force constants", "known_error": "In our test of r²SCAN near 300 K on 7 crystals with such strongly damped phonons, it was typically a factor of 1.4 from the measured value, and mostly too low. None of those was a metal or a magnet, or held hydrogen."}, "notes": ["The crystal is taken as perfectly ordered, and any mixing of its elements on one kind of site, as in a solid solution, would usually lower the conductivity, and greatly if their masses differ widely.", "The conductivity is a mean over directions, for the perfect lattice as it is at 0 K, whether or not that survives to this temperature.", "The force constants were fitted to the forces in 142 randomly displaced supercells, with Born charges found by perturbation theory with PBEsol+U, on the crystal as relaxed in that, with a U of 3.5 eV on Fe.", "The forces are those of the antiferromagnetic state that was calculated, at 0 K. Heat that the spins carry is left out, and so is their scattering of phonons. That scattering would lower the lattice's part, above all where the spins are disordered. In our test at 300 K, MnF₂, MnO and MnTe, and NiO and Fe₂O₃ with a U, came out at 0.7 to 1.4 times their measured conductivities, but Cr₂O₃ at 3.4 times.", "The strongest bonds set the cubic forces' share, which says little of a loosely held atom.", "The carriers' medians are weighted by the heat that each mode carries, and that of the free path needn't be the product of the other two. These medians follow whichever modes still carry the heat, so more scattering can raise them.", "Branches are counted from the lowest at each wavevector.", "The phonons' mesh has 891 wavevectors, and a listed mode's share of the heat is that of all its equivalent wavevectors together. The modes nearest Γ also stand for the longer waves that the mesh misses, so their shares, and those of the lowest frequencies, depend on the mesh. The four-phonon rates are sampled at random, so the lifetime and share of a mode that is scattered mostly that way can be far off.", "Tunnelling between branches is in the conductivity, and is left out of the shares of the heat and of the medians.", "An element's sites are numbered in the order in which the structure lists them.", "The heat capacity and the diffusivity too are the vibrations' alone.", "Wavevectors q are in the reciprocal axes of the conventional cell.", "The vibrations are calculated without spin–orbit coupling, which can shift them with such heavy atoms.", "The remaining notes are on the crystal's structure and ground state.", "In our tests on oxides, the gap in r²SCAN with a U missed measured ones by 0.5 eV on average, and was about as often too wide as too narrow.", "With spin–orbit coupling a gap in r²SCAN+U is usually too narrow, so it needn't be nearer the real one than the gap without.", "r²SCAN+U can choose the wrong magnetic order, or give one to a crystal that really has none.", "With a U, an order of the d orbitals can distort a crystal far more than it really does."], "caution": "Some of these results are doubtful; see the notes after them.", "values": {"conductivity_W_per_m_K": 2.2, "conductivity_by_axis_W_per_m_K": {"a": 2.5, "b": 2.3, "c": 2.2}, "principal_conductivities_W_per_m_K": [1.8, 2.1, 2.6], "isotopically_pure_conductivity_W_per_m_K": 2.2, "conductivity_in_100_nm_grains_W_per_m_K": 1.8, "conductivity_by_axis_within_one_100_nm_grain_W_per_m_K": {"a": 2.1, "b": 1.9, "c": 1.8}, "frequency_below_which_heat_is_carried_in_100_nm_grains_cm-1": {"50%": 46, "90%": 237}, "percent_of_heat_by_the_lowest_three_branches_in_100_nm_grains": 72, "lattice_thermal_diffusivity_mm2_per_s": 0.83, "isochoric_heat_capacity_MJ_per_m3_K": 2.64, "heat_carriers": {"median_free_path_nm": 21, "median_speed_km_per_s": 2.1, "median_lifetime_ps": 8.3, "percent_of_heat_capacity_that_carries_half_the_heat": 0.56}, "frequency_below_which_heat_is_carried_cm-1": {"50%": 40, "90%": 196}, "percent_of_heat_by_frequency_cm-1": {"0 to 50": 64, "50 to 100": 20, "100 to 150": 2, "150 to 200": 4, "200 to 250": 3, "250 to 300": 2, "300 to 350": 1, "over 350": 4}, "percent_of_heat_by_branch": {"1": 22, "2": 31, "3": 26, "4": 2, "5": 2, "6": 4, "7 to 30": 14}, "modes_that_carry_the_most_heat": [{"branch": 3, "at": "q = (0, 0, 1/9)", "equivalent_wavevectors": 2, "frequency_cm-1": 33, "speed_km_per_s": 4.0, "lifetime_ps": 28, "percent_of_heat": 3.8}, {"branch": 3, "at": "q = (1/11, 0, −1/9)", "equivalent_wavevectors": 2, "frequency_cm-1": 37, "speed_km_per_s": 4.7, "lifetime_ps": 16, "percent_of_heat": 3.0}, {"branch": 3, "at": "q = (1/11, 0, 0)", "equivalent_wavevectors": 2, "frequency_cm-1": 34, "speed_km_per_s": 4.5, "lifetime_ps": 15, "percent_of_heat": 2.4}, {"branch": 3, "at": "q = (1/11, −1/9, 0)", "equivalent_wavevectors": 2, "frequency_cm-1": 35, "speed_km_per_s": 4.6, "lifetime_ps": 14, "percent_of_heat": 2.3}, {"branch": 3, "at": "q = (0, 1/9, 0)", "equivalent_wavevectors": 2, "frequency_cm-1": 38, "speed_km_per_s": 4.5, "lifetime_ps": 12, "percent_of_heat": 2.0}, {"branch": 2, "at": "q = (−1/11, 1/9, 1/9)", "equivalent_wavevectors": 2, "frequency_cm-1": 27, "speed_km_per_s": 2.5, "lifetime_ps": 37, "percent_of_heat": 1.8}, {"branch": 2, "at": "q = (1/11, 0, −1/9)", "equivalent_wavevectors": 2, "frequency_cm-1": 17, "speed_km_per_s": 2.3, "lifetime_ps": 39, "percent_of_heat": 1.8}, {"branch": 2, "at": "q = (1/11, −1/9, 0)", "equivalent_wavevectors": 2, "frequency_cm-1": 17, "speed_km_per_s": 2.5, "lifetime_ps": 33, "percent_of_heat": 1.7}], "heat_capacity_weighted_anharmonic_linewidth_percent_of_frequency": 5.9, "cubic_forces_at_classical_thermal_displacements_percent_of_harmonic": 16, "four_phonon_percent_of_heat_carrying_phonons_scattering": 16, "tunnelling_percent_of_conductivity": 28}, "structure": {"cell": {"a": 5.575, "b": 5.648, "c": 5.658, "alpha": 92.71, "beta": 118.37, "gamma": 118.22}, "sites": [["Bi", "1a", 0, 0, 0], ["Bi", "1a", 0.0176, 0.5134, 0.508], ["Fe", "1a", 0.4565, 0.2314, 0.674], ["Ti", "1a", 0.4457, 0.7281, 0.164], ["O", "1a", 0.3072, 0.3964, 0.8501], ["O", "1a", 0.3477, 0.4745, 0.3561], ["O", "1a", 0.47, 0.0343, 0.3543], ["O", "1a", 0.4699, 0.9193, 0.8536], ["O", "1a", 0.901, 0.8903, 0.3372], ["O", "1a", 0.9512, 0.5729, 0.8694]], "relaxed_in": "r²SCAN+U (U = 2.5 eV on Fe and 1.4 eV on Ti)", "starting_structure": "a calculated one from the Materials Project"}, "ground_state": {"method": "r²SCAN+U", "program": "dft", "energy_above_hull_meV_per_atom": 39, "magnetic_order": "antiferromagnetic"}, "notes_on_the_results": {"notes": ["The direction of the lowest principal value lies 25° from the normal to a and b.", "The conductivity would be 15% higher without four-phonon scattering, and unchanged in the relaxation-time approximation.", "Our own correction for the longest sound waves, which phono3py's mesh samples poorly, gives 11% of the conductivity.", "The grains' walls are taken to scatter every phonon. The conductivity in grains includes 0.61 W/(m K) of tunnelling, which was calculated again with the walls' scattering added to the modes' widths. The values by axis within one grain include tunnelling.", "Tunnelling isn't calculated again for the mean values without four-phonon scattering and with one isotope of each element, but is held at 0.61 W/(m K).", "By the fitted force constants, the lowest optical mode at Γ is 78 cm⁻¹, with 87% of its kinetic energy on Bi (45% on Bi1 and 42% on Bi2); and the lowest mode of the waves that double the cell, at q = (0, 1/2, 0), is 44 cm⁻¹, with 65% of its kinetic energy on Bi (60% on Bi2) and 23% on O. A mode can be low because its atoms are heavy, so these shares needn't show which atom is held most loosely.", "At 300 K its phonons are strongly damped. Heat then also shifts their frequencies, which is left out, and can change the value by a third or more.", "A separate calculation of its harmonic spectrum, by frozen waves, found no imaginary mode at its own wavevectors.", "The remaining notes are on the crystal's structure and ground state.", "The crystal's relaxation began in space group R3 with 10 atoms in the primitive cell, and didn't keep that symmetry."]}, "run_times": {"this_property": ["Drawing of randomly displaced supercells: 3 s on 4 vCPUs (AMD EPYC).", "r²SCAN+U single point, 146 runs (spin-polarised): from 35 s (60 atoms, 2×2×2 k-mesh) to 5.7 min (60 atoms, 12 k-points) on 16 vCPUs, summing to 4.3 h.", "PBEsol+U single point, 4 runs (20 atoms, spin-polarised): from 11 s (24 k-points, light settings) to 31 s (36 k-points) on 4 vCPUs, summing to 78 s.", "PBEsol+U single point (20 atoms, 150 k-points, spin-polarised): 32 s on 16 vCPUs (AMD EPYC).", "PBEsol+U search for the lowest filling of the orbitals, 2 runs (20 atoms, 12 k-points, spin-polarised, light settings): 13 to 40 s each on 4 vCPUs.", "PBEsol+U relaxation (20 atoms, 36 k-points, spin-polarised, 7 steps): 20 s on 16 vCPUs (AMD EPYC).", "PBEsol+U single point with band energies, 2 runs (20 atoms, 150 k-points, spin-polarised): 42 s (bands at 74 k-points) and 51 s (bands at 146 k-points) on 16 vCPUs (AMD EPYC).", "PBEsol+U DFPT permittivity and Born charges with their ground state (20 atoms, 64 k-points, 672-point k-mesh for the field's response in a reduced basis, spin-polarised): 13 min on 32 vCPUs (Intel Xeon).", "phono3py and FourPhonon, phonon Boltzmann transport with three-phonon scattering and randomly sampled four-phonon processes, after a fit of force constants to given forces (10 atoms, 891 three-phonon q-points): 15 min on 16 vCPUs (AMD EPYC).", "Together these used 80 vCPU-hours."]}}